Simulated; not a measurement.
{"material": "LaIr₂ on AlSb(110)", "family": "metallic compounds on III–V and II–VI semiconductors", "design": {"semiconductor": "AlSb", "face": "(110)", "contact": "LaIr2"}, "name": "LaIr₂ on AlSb(110)", "semiconductor": "AlSb", "semiconductor_face": "(110)", "contact": "LaIr2", "contact_structure": "relaxed from COD 2310884", "contact_space_group": "Fd-3m", "spin": "none, so any magnetic order is left out", "terminating_element": null, "segregated_element": null, "method": "Periodic cells of alternating semiconductor and contact, each with two interfaces and its own orientation of the contact, which takes the strain. The learned potential PET-MAD chose each cell's endings and arrangement. Our DFT code then relaxed all but the semiconductor's middle in r²SCAN (PAW, 480 eV). A barrier joins r²SCAN's Fermi level to the bulk's HSE06 band edges through the electrostatic potential in that middle, with spin–orbit coupling in the valence edge. It and the interface energy are means of the cell's two interfaces. The interface energy is against the bulk semiconductor and the strained contact, whose strain energy is the learned potential's, at the chemical potentials given, which are in the middle of any range that is left free, and against the pure element for any added atoms. That with no reservoir has each cell at the potentials that favour it least, of those that the two crystals allow. A relaxation has settled once its forces are under 0.12 eV/Å and the next step promises under 0.03 eV, or once they are under 0.35 eV/Å and two steps have gained under 0.03 eV.", "check_against_measurements": {"summary": "This method failed its comparison with measurements on such contacts. Against 47 published barriers of cleanly laid contacts on III–V crystals, nearly all pure metals and two on an antimony-covered face, it was 0.30 eV off (root mean square), and 0.19 eV too low on average. The difference between two contacts on one crystal was 0.22 eV off, which is worse than the 0.17 eV of predicting none, though the difference between two semiconductors under one metal did beat that. These compounds, the ordered alloys and interface energies are unchecked. So these values are this method's, and aren't known to be a real contact's.", "properties": {}}, "notes": ["every interface is clean and at 0 K; the search lets the outer 3 to 4 Å of each crystal mix, which for a reactive metal can take up most or all of the contact, as that may be only 11 Å thick", "the search is short and can miss the lowest arrangement, and the barriers have no image lowering or band bending", "the k-mesh is shifted to leave out the zone's centre, so states at a band's very edge aren't sampled; a negative barrier means that the Fermi level lies in the band, and its size is rough", "VASP supplied the band edges' small steps from the k-mesh to the true extrema, and the spin–orbit shift"], "caution": "Some of these results are doubtful; see the notes after them.", "electron_barrier_eV": 1.03, "hole_barrier_eV": 0.54, "hse06_band_gap_eV": 1.57, "interface_energy_J_per_m2": 0.4, "interface_energy_with_no_reservoir_J_per_m2": 0.92, "values_are": "means over the cells", "cells_without_a_result": 0, "barrier_standard_error_eV": 0.17, "barrier_standard_error_is": "from the difference between a cell's two interfaces", "chemical_potentials_against_the_elements_eV": {"Al": -0.27, "Sb": -0.27, "La": -1.18, "Ir": -0.59}, "cells": [{"contact_face": "(110)", "contact_strains_percent": [-1.7, -1.7], "area_angstrom2": 81.0, "formula": "Al36Ir36La22Sb38", "electron_barrier_eV": 1.03, "hole_barrier_eV": 0.54, "interface_energy_J_per_m2": 0.4, "rough_electron_barriers_at_the_semiconductors_upper_and_lower_faces_from_the_field_in_its_middle_eV": [0.87, 1.2], "depth_of_the_deepest_atom_whose_bonding_differs_from_the_bulks_angstrom": 4.2, "k_mesh": [4, 4, 1], "largest_force_eV_per_angstrom": 0.083, "relaxation_settled": true, "thickest_mixed_layer_angstrom": 2.3, "contact_atoms": 58, "contact_atoms_over_3.6_angstrom_from_the_semiconductors": 34, "structure_from_the_learned_potential": {"lattice_angstrom": [[4.37, 6.18, 0.0], [-8.74, 6.18, 0.0], [-0.646, 0.269, 41.267]], "species": ["La", "La", "La", "Ir", "La", "Ir", "Ir", "Ir", "Ir", "Ir", "Ir", "Ir", "Ir", "La", "Ir", "Ir", "La", "Ir", "La", "La", "Al", "Sb", "Sb", "Al", "Sb", "Sb", "Sb", "Al", "Al", "Sb", "Al", "Al", "Sb", "Sb", "Al", "Al", "Sb", "Sb", "Al", "Al", "Sb", "Sb", "Al", "Al", "Al", "Al", "Sb", "Sb", "Sb", "Al", "Al", "Al", "Sb", "Sb", "Sb", "Al", "Al", "Al", "Sb", "Sb", "Sb", "Al", "Al", "Al", "Sb", "Sb", "Sb", "Al", "Al", "Al", "Sb", "Sb", "Sb", "Al", "Al", "Al", "Sb", "Sb", "Sb", "Sb", "Al", "Al", "Sb", "Al", "Sb", "Al", "Al", "Sb", "Sb", "La", "La", "Sb", "Al", "Sb", "Sb", "Al", "Ir", "La", "La", "La", "Ir", "Ir", "Ir", "La", "Ir", "Ir", "Ir", "Ir", "Ir", "Ir", "Ir", "Ir", "La", "La", "La", "La", "Ir", "Ir", "Ir", "Ir", "Ir", "Ir", "Ir", "Ir", "La", "La", "La", "La", "Ir", "Ir", "Ir", "Ir"], "cartesian_positions_angstrom": [[-2.313, 6.947, -19.094], [-3.444, 10.084, -19.044], [2.015, 3.837, -18.976], [-5.059, 5.401, -18.91], [1.047, 7.038, -18.842], [-7.244, 6.937, -18.849], [-2.857, 3.859, -18.797], [-0.675, 2.347, -18.77], [-0.59, 4.699, -17.621], [-0.726, 9.212, -17.632], [3.692, 6.2, -17.556], [-5.147, 7.659, -17.474], [-5.085, 9.999, -16.348], [-3.165, 5.567, -16.303], [-2.894, 8.481, -16.318], [1.503, 5.402, -16.197], [-6.622, 5.172, -16.15], [-0.665, 7.036, -16.138], [0.931, 2.453, -16.028], [-2.692, 2.205, -15.512], [-4.825, 8.107, -14.763], [3.66, 5.855, -14.617], [-0.407, 4.991, -14.347], [-1.622, 8.428, -14.252], [-4.514, 4.439, -13.715], [-6.443, 7.833, -12.314], [-2.273, 1.733, -12.114], [-0.06, 0.254, -12.024], [0.037, 6.193, -11.946], [-2.247, 7.593, -11.819], [-4.459, 6.116, -11.717], [-6.495, 9.314, -9.993], [-4.334, 10.9, -9.938], [0.012, 4.576, -9.841], [-2.207, 3.072, -9.83], [-2.216, 9.287, -9.78], [-4.396, 4.582, -9.606], [-6.553, 7.79, -7.732], [-8.721, 6.192, -7.672], [0.01, 6.158, -7.669], [2.193, 7.709, -7.646], [-2.188, 7.709, -7.626], [-4.4, 6.238, -7.56], [-2.185, 9.27, -5.463], [-6.555, 9.27, -5.463], [-2.185, 3.09, -5.463], [-4.37, 4.635, -5.463], [-4.37, 10.816, -5.463], [0.0, 4.635, -5.463], [-4.37, 6.18, -3.278], [-4.37, 12.361, -3.278], [0.0, 6.18, -3.278], [-2.185, 7.725, -3.278], [-6.555, 7.725, -3.278], [2.185, 7.725, -3.278], [-2.185, 9.27, -1.092], [-6.555, 9.27, -1.092], [-2.185, 3.09, -1.092], [-4.37, 4.635, -1.092], [-4.37, 10.816, -1.092], [0.0, 4.635, -1.092], [-4.37, 6.18, 1.092], [-8.74, 6.18, 1.092], [0.0, 6.18, 1.092], [-2.185, 7.725, 1.092], [-6.555, 7.725, 1.092], [2.185, 7.725, 1.092], [-2.185, 9.27, 3.278], [-6.555, 9.27, 3.278], [-2.185, 3.09, 3.278], [-4.37, 4.635, 3.278], [-4.37, 10.816, 3.278], [0.0, 4.635, 3.278], [-4.37, 6.18, 5.463], [-8.74, 6.18, 5.463], [0.0, 6.18, 5.463], [-2.185, 7.725, 5.463], [-6.555, 7.725, 5.463], [2.185, 7.725, 5.463], [-4.292, 4.385, 7.528], [-2.26, 9.297, 7.608], [2.097, 3.2, 7.628], [-4.425, 10.978, 7.68], [-1.885, 2.906, 7.793], [0.009, 4.837, 7.811], [-0.669, 0.924, 9.427], [-4.814, 6.045, 9.494], [-2.639, 7.558, 9.611], [-6.777, 7.866, 9.97], [0.454, 7.085, 10.312], [-4.382, 10.186, 10.777], [-5.031, 4.352, 11.495], [-2.105, 8.376, 12.098], [3.003, 6.486, 12.308], [-1.118, 5.109, 12.326], [-5.592, 8.135, 12.73], [-5.659, 10.355, 13.873], [-3.22, 2.561, 13.906], [0.35, 2.7, 13.972], [-7.281, 5.421, 13.981], [-3.502, 8.746, 14.031], [-1.256, 7.241, 14.064], [0.913, 5.679, 14.098], [-3.844, 5.845, 14.134], [-5.763, 8.018, 15.317], [-1.236, 4.911, 15.443], [3.022, 6.417, 15.446], [-1.401, 9.449, 15.496], [-1.332, 2.58, 16.665], [-3.51, 4.12, 16.673], [-5.7, 5.688, 16.666], [-7.88, 7.221, 16.678], [1.386, 4.12, 16.819], [-4.102, 10.33, 16.814], [0.355, 7.238, 16.859], [-2.977, 7.202, 16.93], [3.062, 6.475, 18.176], [-1.313, 9.579, 18.183], [-1.345, 4.873, 18.172], [-5.713, 7.985, 18.153], [-1.312, 7.227, 19.564], [-5.706, 10.32, 19.545], [0.854, 5.678, 19.576], [-3.516, 8.78, 19.543], [-7.342, 5.718, 19.52], [-2.944, 2.6, 19.602], [0.289, 2.579, 19.567], [-4.099, 5.618, 19.558], [-1.338, 4.904, 20.95], [-5.717, 7.963, 20.935], [-1.308, 9.564, 20.932], [3.033, 6.474, 20.971]]}, "structure_relaxed_in_r2scan": {"lattice_angstrom": [[4.37, 6.18, 0.0], [-8.74, 6.18, 0.0], [-0.643, 0.248, 41.278]], "species": ["La", "La", "La", "Ir", "La", "Ir", "Ir", "Ir", "Ir", "Ir", "Ir", "Ir", "Ir", "La", "Ir", "Ir", "La", "Ir", "La", "La", "Al", "Sb", "Sb", "Al", "Sb", "Sb", "Sb", "Al", "Al", "Sb", "Al", "Al", "Sb", "Sb", "Al", "Al", "Sb", "Sb", "Al", "Al", "Sb", "Sb", "Al", "Al", "Al", "Al", "Sb", "Sb", "Sb", "Al", "Al", "Al", "Sb", "Sb", "Sb", "Al", "Al", "Al", "Sb", "Sb", "Sb", "Al", "Al", "Al", "Sb", "Sb", "Sb", "Al", "Al", "Al", "Sb", "Sb", "Sb", "Al", "Al", "Al", "Sb", "Sb", "Sb", "Sb", "Al", "Al", "Sb", "Al", "Sb", "Al", "Al", "Sb", "Sb", "La", "La", "Sb", "Al", "Sb", "Sb", "Al", "Ir", "La", "La", "La", "Ir", "Ir", "Ir", "La", "Ir", "Ir", "Ir", "Ir", "Ir", "Ir", "Ir", "Ir", "La", "La", "La", "La", "Ir", "Ir", "Ir", "Ir", "Ir", "Ir", "Ir", "Ir", "La", "La", "La", "La", "Ir", "Ir", "Ir", "Ir"], "cartesian_positions_angstrom": [[-2.274, 6.945, -19.109], [-3.406, 10.108, -19.098], [2.063, 3.904, -18.969], [-5.027, 5.403, -18.952], [1.063, 7.024, -18.808], [-7.218, 6.961, -18.888], [-2.85, 3.83, -18.861], [-0.654, 2.346, -18.836], [-0.564, 4.696, -17.65], [-0.716, 9.202, -17.647], [3.716, 6.232, -17.557], [-5.078, 7.717, -17.58], [-5.066, 9.983, -16.314], [-3.131, 5.535, -16.31], [-2.875, 8.486, -16.313], [1.522, 5.423, -16.137], [-6.621, 5.188, -16.215], [-0.657, 7.03, -16.079], [0.934, 2.494, -16.065], [-2.702, 2.167, -15.409], [-4.804, 8.085, -14.779], [3.703, 5.892, -14.666], [-0.419, 4.956, -14.331], [-1.644, 8.412, -14.22], [-4.601, 4.454, -13.756], [-6.494, 7.86, -12.292], [-2.279, 1.716, -12.093], [-0.067, 0.214, -12.033], [0.037, 6.167, -11.94], [-2.269, 7.561, -11.797], [-4.517, 6.125, -11.754], [-6.519, 9.292, -9.962], [-4.359, 10.881, -9.919], [0.0, 4.578, -9.812], [-2.222, 3.081, -9.827], [-2.233, 9.279, -9.774], [-4.416, 4.59, -9.638], [-6.561, 7.773, -7.707], [-8.737, 6.189, -7.673], [0.003, 6.165, -7.656], [2.181, 7.718, -7.642], [-2.198, 7.708, -7.618], [-4.405, 6.22, -7.571], [-2.185, 9.27, -5.463], [-6.555, 9.27, -5.463], [-2.185, 3.09, -5.463], [-4.37, 4.635, -5.463], [-4.37, 10.816, -5.463], [0.0, 4.635, -5.463], [-4.37, 6.18, -3.278], [-4.37, 12.361, -3.278], [0.0, 6.18, -3.278], [-2.185, 7.725, -3.278], [-6.555, 7.725, -3.278], [2.185, 7.725, -3.278], [-2.185, 9.27, -1.092], [-6.555, 9.27, -1.092], [-2.185, 3.09, -1.092], [-4.37, 4.635, -1.092], [-4.37, 10.816, -1.092], [0.0, 4.635, -1.092], [-4.37, 6.18, 1.092], [-8.74, 6.18, 1.092], [0.0, 6.18, 1.092], [-2.185, 7.725, 1.092], [-6.555, 7.725, 1.092], [2.185, 7.725, 1.092], [-2.185, 9.27, 3.278], [-6.555, 9.27, 3.278], [-2.185, 3.09, 3.278], [-4.37, 4.635, 3.278], [-4.37, 10.816, 3.278], [0.0, 4.635, 3.278], [-4.37, 6.18, 5.463], [-8.74, 6.18, 5.463], [0.0, 6.18, 5.463], [-2.185, 7.725, 5.463], [-6.555, 7.725, 5.463], [2.185, 7.725, 5.463], [-4.299, 4.447, 7.556], [-2.26, 9.328, 7.61], [2.107, 3.206, 7.604], [-4.446, 11.015, 7.716], [-1.933, 2.908, 7.782], [-0.006, 4.799, 7.771], [-0.67, 0.96, 9.402], [-4.796, 6.131, 9.524], [-2.535, 7.567, 9.591], [-6.812, 7.902, 9.875], [0.402, 6.648, 10.501], [-4.454, 10.061, 10.82], [-5.217, 4.591, 11.592], [-2.003, 8.424, 12.081], [3.101, 6.529, 12.268], [-1.241, 4.896, 12.412], [-5.602, 7.966, 12.819], [-5.679, 10.297, 13.631], [-3.197, 2.523, 13.886], [0.379, 2.633, 14.008], [-7.34, 5.374, 14.067], [-3.474, 8.726, 13.994], [-1.207, 7.207, 13.993], [0.968, 5.649, 13.994], [-3.819, 5.828, 14.182], [-5.747, 8.007, 15.374], [-1.182, 4.908, 15.479], [2.993, 6.413, 15.465], [-1.369, 9.39, 15.515], [-1.314, 2.556, 16.714], [-3.485, 4.11, 16.709], [-5.681, 5.668, 16.706], [-7.86, 7.203, 16.754], [1.413, 4.116, 16.838], [-4.11, 10.287, 16.843], [0.352, 7.208, 16.859], [-2.944, 7.206, 16.921], [3.084, 6.48, 18.191], [-1.298, 9.557, 18.181], [-1.314, 4.862, 18.18], [-5.696, 7.961, 18.186], [-1.285, 7.209, 19.57], [-5.677, 10.311, 19.554], [0.878, 5.663, 19.581], [-3.491, 8.755, 19.546], [-7.3, 5.693, 19.514], [-2.934, 2.58, 19.596], [0.328, 2.578, 19.592], [-4.056, 5.624, 19.534], [-1.322, 4.882, 20.942], [-5.691, 7.972, 20.956], [-1.273, 9.542, 20.926], [3.073, 6.482, 20.948]]}}], "notes_on_the_results": {"notes": ["in its cell the two crystals have mixed, so the interface isn't abrupt: the barrier there is that of the mixed layer found, and not of the contact's own crystal and face, and the interface energy includes the heat of that reaction, as far as this thin cell and short search let it go", "the search could add or remove atoms at the chemical potentials given, as if from a reservoir, and the interface energy includes what that gained; had the two crystals been their only source, with pure elements left over, the same cells would give 0.92 J/m², or less if those elements reacted in turn"]}, "run_times": ["structure search with the learned potential PET-MAD (132 atoms): 927 s on 16 vCPUs (AMD EPYC).", "r²SCAN relaxation in our DFT code (132 atoms): 424 s on 16 vCPUs (Intel Xeon).", "r²SCAN single point in our DFT code (132 atoms): 985 s on 16 vCPUs (AMD EPYC)."]}